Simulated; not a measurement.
{"formula": "ZrCoAs2", "space_group": "P4/nmm", "property": "magnetic ground state among collinear orders", "method": {"name": "r²SCAN", "program": "dft", "known_error": "On metals of V to Ni other than oxides and halides in our tests, it told rightly whether a magnet has a net moment or is an antiferromagnet in 82 of 96, made strong magnets' net moments 14% too large on average, and gave moments to 13 of 22 that have no magnetic order. Its competing phases and elements may have used any of our builds. Put on one zero, their energies agreed within 0.13 meV per atom in nine of ten, but about one magnetic run in fifty ended in another state."}, "notes": ["The moments are spins alone, and a site's is that within a sphere whose radius is about 0.4 of its atom's shortest bond.", "r²SCAN puts the magnetic metals Cr, Fe and Co too low in energy beside many of their compounds, so one that has been made can seem unstable, most of all where that element is among its competing phases.", "Plain r²SCAN's moments in the antiferromagnetic metals that we tested were about right where the measured ones are large, but 1 to 2 μB too high where those are about 2 μB or less. Plain r²SCAN also gives moments, small or large, to many metals that have no magnetic order."], "caution": "Some of these results are doubtful; see the notes after them.", "structure": {"origin_choice": 2, "cell": {"a": 3.837, "c": 8.839}, "sites": [["Zr", "2c", 0.25, 0.25, 0.2572], ["Co", "2a", 0.75, 0.25, 0], ["As", "2b", 0.75, 0.25, 0.5], ["As", "2c", 0.25, 0.25, 0.8493]], "relaxed_in": "r²SCAN", "starting_structure": "a calculated one from the Alexandria database"}, "values": {"magnetic_order": "antiferromagnetic", "kind_of_order_is_decided_in_this_method": false, "net_moment_μB_per_formula_unit": 0.0, "site_moments_μB": {"Zr": [0.05, -0.05], "Co": [1.01, -1.01]}, "list_of_orders": [{"order": "spins opposed in none of the Co–Co pairs at 2.71 Å and half at 8.87 Å", "energy_meV_per_magnetic_atom": -1.0}, {"order": "the ground state's order (spins opposed in none of the Co–Co pairs at 2.71 Å and all at 8.87 Å)", "energy_meV_per_magnetic_atom": -0.7}, {"order": "parallel spins", "energy_meV_per_magnetic_atom": 0}, {"order": "spins opposed in 1/4 of the Co–Co pairs at 2.71 Å and none at 8.87 Å", "energy_meV_per_magnetic_atom": 48}]}, "ground_state": {"method": "r²SCAN", "program": "dft", "energy_above_hull_meV_per_atom": 53}, "notes_on_the_results": {"notes": ["By their coarse meshes of k-points, the list's energies can be several meV off.", "The magnetic order is undecided, since the lowest states are too close to rank with confidence. One of them has a net moment of 1.0 μB per formula unit, and the values are for another. Spins are parallel out to 8.58 Å, and opposed in all of the Co–Co pairs at 8.84 Å and in all at 9.25 Å. The spins form alternating (001) layers, 8.8 Å apart.", "This is the lowest state found from 13 collinear starts. The list's distances and energies, per Co, are from rougher runs with fewer k-points, on the structure relaxed from parallel spins. With the two compared states relaxed and with the full k-points, this state lies 1.7 meV per Co below parallel spins. The order that is lowest in the list ends 2.1 meV per Co above this one. The list leaves out further states, from +51 up."]}}